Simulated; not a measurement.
{"formula": "AgGaS2", "space_group": "I-42d", "property": "an insulator's quasiparticle gap, as photoemission measures it", "method": {"name": "G₀W₀, starting from the crystal as relaxed in r²SCAN", "program": "dft", "settings": {"start": "HSE06"}, "as_run": ["G₀W₀ from HSE06, by the DFT code, on the structure that r²SCAN relaxed in the DFT code, with the screening's full dependence on frequency and without spin–orbit coupling or phonons."], "by_quantity": ["band gap, least direct gap: G₀W₀ from HSE06"], "in_general": "One step of many-body perturbation theory corrects a starting functional's band edges for screened exchange and correlation. Excitons, phonons and spin–orbit coupling, which usually lower absorption edges, are left out. Started from r²SCAN it averaged 0.1 eV above 24 simple solids' measured gaps, and started from HSE06 0.3, scattering by 0.2. Those tests extrapolated the basis, where this calculation takes the DFT code's correction for it, and their errors needn't hold where compact d or f levels form a band edge. The DFT code calculates the quasiparticle levels. Our own scripts extrapolate them in k-points, apply the DFT code's correction for the incomplete basis, interpolate the corrections onto the crystal's denser bands, and for heavy atoms may estimate spin–orbit coupling from its effect in r²SCAN."}, "notes": ["G₀W₀ from HSE06, by the DFT code, on the structure that r²SCAN relaxed in the DFT code, with the screening's full dependence on frequency and without spin–orbit coupling or phonons."], "caution": "Some of these results are doubtful; see the notes after them.", "structure": {"cell": {"a": 5.758, "c": 10.384}, "sites": [["Ag", "4a", 0, 0, 0], ["Ga", "4b", 0, 0, 0.5], ["S", "8d", 0.2894, 0.25, 0.125]], "relaxed_in": "r²SCAN", "starting_structure": "a measured one from the Crystallography Open Database"}, "values": {"band_gap_by_G₀W₀_from_HSE06_in_eV": 2.85, "least_direct_gap_by_G₀W₀_from_HSE06_in_eV": 2.85, "excess_of_the_least_direct_gap_over_the_band_gap_by_G₀W₀_from_HSE06_in_eV": 0}, "notes_on_the_results": {"notes": ["Band gap by G₀W₀: 2.85 eV, direct, at Γ.", "In HSE06, G₀W₀'s two edge states lie 2.26 eV apart. With bare exact exchange in place of HSE06's exchange and correlation they would lie 8.7 eV apart, so screening takes back 5.9 eV. The quasiparticles' weights Z are 0.79 at the top and 0.82 at the bottom.", "Convergence: 32 k-points, with the screening and the empty bands cut off at 100 eV, give an unconverged 2.53 eV between the final edge states. Extrapolating the mesh, from 16 and 32 points, changes that by +0.02 eV. The DFT code's own correction for the incomplete basis, taken from two further runs on that finer mesh, one without it and one with it and with the program's own choice of bands and screening cutoff, changes those states' separation by +0.30 eV. The numerical error is about ±0.25 eV, mostly from the basis. That error's share from the basis isn't measured for this crystal, but is taken as 40% of the correction, and at least 0.25 eV.", "The compact d levels of Ag converge very slowly with the basis in GW, so where they form a band edge, the gap rests on the DFT code's correction for that basis, and may be off by a few tenths of an eV. Spin–orbit coupling changes r²SCAN's gap by under 0.02 eV."], "on_the_method": {"caveats": ["The compact d levels of Ag converge very slowly with the basis in GW, so where they form a band edge, the gap rests on the DFT code's correction for that basis, and may be off by a few tenths of an eV.", "The numerical error is about ±0.25 eV, mostly from the basis. That error's share from the basis isn't measured for this crystal, but is taken as 40% of the correction, and at least 0.25 eV."], "uncertainty_of_the_calculation": {"band gap": "0.25 eV"}}}, "run_times": {"this_calculation": ["G₀W₀@HSE06 quasiparticle energies with their ground state, 2 runs (8 atoms, 435 bands, 100 eV screening cutoff): 8.4 min (16 k-points) and 18 min (32 k-points) on 4 vCPUs (Intel Xeon).", "G₀W₀@HSE06 quasiparticle energies without the basis correction, with their ground state (8 atoms, 32 k-points, 435 bands, 100 eV screening cutoff): 76 s on 4 vCPUs (Intel Xeon).", "G₀W₀@HSE06 quasiparticle energies with the basis correction, with their ground state (8 atoms, 32 k-points, 270 bands, 101 eV screening cutoff): 64 s on 4 vCPUs (Intel Xeon).", "r²SCAN single point with band energies, 2 runs (8 atoms, 75 k-points): 10 s (bands at 1 k-point) and 11 s (bands at 5 k-points) on 4 vCPUs (Intel Xeon).", "r²SCAN+SOC single point with band energies (8 atoms, 75 k-points, with a search for the band edges over many further k-points): 38 s on 16 vCPUs (Intel Xeon).", "Together these used 2.1 vCPU-hours."]}}